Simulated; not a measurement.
{"material": "amorphous Ge₃₈As₂₃Te₃₉", "family": "infrared chalcogenide glasses", "design": {"base": "Ge", "second": "Te", "second_percent": 39, "third": "As", "third_percent": 23, "fourth": null, "fourth_percent": 0}, "nominal_atomic_percent": {"As": 23.0, "Ge": 38.0, "Te": 39.0}, "method": "One cell of this glass, which learned potentials quenched from the melt and DFT then relaxed. One cell's values scatter about the glass's. The melts were cooled under a load, which was chosen to bring six trial glasses near their measured densities. So fast a quench leaves more disorder than a real glass has, and the composition may really crystallise or unmix. The cells were relaxed in r²SCAN+rVV10 at one k-point, without spin, first by VASP and then more tightly by our DFT code, which moved this cell's atoms by up to 0.25 Å. The density, the neighbours, the spectrum and HSE06's levels are our DFT code's, of the cells as it left them. The moduli, the formation energy and any dielectric constant are VASP's, of the cells as VASP had left them. A cell counts as relaxed if no force is over 0.15 eV/Å. A learned potential proposes how the ions follow a strain or a field, and directions in which it slides are pinned. That can leave one cell's modulus a fifth too high. The moduli are Voigt's averages, an upper bound. Neighbours are counted within 0.4 Å of the sum of their covalent radii but not across four-membered rings, and their means are over the atoms. The mean bond length averages each kind of bond's median. The formation energy is from the elements' crystals and molecules, whose runs had their own cutoff and k-meshes, with no correction. The electrons' responses are plain r²SCAN's. The spectrum is our DFT code's, of independent electrons on a 2×2×2 mesh, with the empty bands raised by HSE06's shift. Tauc's line is fitted where α is 100,000 to 400,000 per cm. The index is at 1550 nm, from that spectrum alone. The index leaves out the defects' absorption, below the Tauc gap or under 0.25 eV in r²SCAN. A nearly gapless cell's index can be a fifth from the others'. In plain r²SCAN this cell's gap is 0.30 eV at Γ, but 0.13 eV on the spectrum's mesh, so a gap at Γ overstates its band gap.", "check_against_measurements": {"summary": "Against measurements on chalcogenide films and glasses, this method's mean error, and its root-mean-square error in a change, were: density 3% low and 4% (32 cases, and 1 with no value); Young's modulus 14% low and 20% (32 cases); index 7% high and 11% (18 cases); dielectric constant κ 4% high and 24% (8 cases, and 2 with no value); Tauc gap 22% low and 29% (27 cases). Over amorphous materials of all sorts, they were 1% high and 2% for 50 bond lengths, and 1% high and 13% for 53 coordination numbers. Between like materials the Tauc gap did no better than predicting no change. There were too few cases to judge dielectric constant κ. No formation energy or thermal conductivity was compared. The check didn't have our DFT code's relaxation, spectra and levels, so the errors with those are untested.", "properties": {"density": {"bar": "met", "least_change_taken_as_resolved": "10%"}, "Young's modulus": {"bar": "missed, with an error in a change of 20%, against a bar of 13% and 44% for predicting no change", "least_change_taken_as_resolved": "22%"}, "refractive index": {"bar": "missed, with an error in a change of 11%, against a bar of 3.5% and 22% for predicting no change", "least_change_taken_as_resolved": "13%"}, "mean bond length": {"bar": "missed, with an error in a change of 2.7% among films, against a bar of 2% and 22% for predicting no change", "least_change_taken_as_resolved": "4%"}, "mean coordination number": {"bar": "missed, with an error in a change of 13% (15% among films), against a bar of 10% and 69% for predicting no change", "least_change_taken_as_resolved": "17%"}}, "failed": {"Tauc gap, between like materials": "an error in a change of 29%, against a bar of 9% and 24% for predicting no change"}}, "atoms_in_the_cell": {"As": 24, "Ge": 39, "Te": 40}, "density_g_per_cm3": 5.348, "youngs_modulus_gpa": null, "mean_coordination": 3.049, "mean_bond_length_angstrom": 2.589, "formation_energy_ev_per_atom": 0.074, "refractive_index": null, "tauc_gap_ev": 0.447, "bulk_modulus_gpa": null, "shear_modulus_gpa": null, "hse06_gap_between_levels_at_gamma_ev": 0.458, "failures": ["It gave no response to a field. As VASP had left it, its gap in r²SCAN is under 0.25 eV on the spectrum's finer mesh, which is too narrow for a finite field, and its response is left out."], "structure_from_the_learned_potential": {"cubic_cell_side_angstrom": 14.452, "positions_angstrom": {"As": [[0.152, 2.344, 7.07], [8.29, 6.266, 10.244], [10.43, 10.666, 5.943], [4.889, 5.875, 9.008], [1.771, 8.293, 3.945], [7.45, 11.412, 14.021], [3.6, 5.321, 13.663], [8.681, 3.804, 2.647], [13.934, 5.312, 10.003], [12.619, 12.615, 8.982], [10.779, 4.326, 1.351], [6.817, 12.673, 4.817], [4.496, 6.949, 0.758], [10.883, 2.281, 7.077], [7.982, 6.138, 3.243], [11.028, 3.375, 4.889], [10.302, 13.425, 8.667], [1.509, 2.767, 5.026], [8.245, 5.168, 6.402], [12.92, 2.13, 3.893], [8.748, 3.238, 7.938], [13.63, 6.166, 4.331], [8.996, 11.628, 7.673], [0.09, 4.017, 3.498]], "Ge": [[12.643, 11.128, 7.029], [11.178, 4.943, 13.24], [8.609, 13.048, 3.243], [7.062, 6.576, 8.078], [1.818, 12.526, 3.857], [2.97, 6.465, 2.736], [4.449, 8.799, 13.5], [2.006, 2.308, 8.662], [11.624, 7.508, 10.663], [10.752, 8.626, 7.32], [0.128, 8.852, 2.238], [10.078, 4.866, 9.266], [12.035, 9.099, 13.977], [9.888, 0.104, 6.527], [5.948, 0.018, 12.241], [13.194, 0.895, 12.835], [11.723, 11.066, 10.657], [14.091, 12.225, 0.337], [11.914, 4.147, 10.821], [1.91, 12.412, 7.828], [4.952, 3.441, 14.411], [12.218, 5.186, 6.045], [7.418, 4.11, 0.449], [12.297, 2.339, 1.503], [10.332, 6.217, 7.191], [1.927, 4.645, 1.186], [5.641, 0.185, 3.56], [4.725, 8.062, 10.143], [11.68, 11.35, 0.802], [5.178, 10.799, 0.352], [2.151, 0.805, 0.109], [11.938, 6.103, 2.574], [3.04, 4.406, 5.987], [6.607, 13.686, 0.007], [4.617, 9.898, 8.397], [2.846, 10.314, 2.975], [5.829, 14.185, 8.541], [7.403, 14.385, 6.466], [14.044, 4.655, 7.631]], "Te": [[4.03, 11.862, 6.376], [13.459, 9.321, 11.682], [7.646, 0.54, 10.411], [4.61, 12.272, 11.755], [5.416, 9.854, 2.799], [10.542, 12.205, 12.585], [4.323, 2.721, 7.535], [11.329, 0.294, 0.129], [2.173, 14.362, 9.569], [4.737, 5.69, 4.522], [7.311, 6.782, 0.701], [14.286, 2.921, 14.203], [1.499, 3.813, 10.783], [4.118, 1.879, 12.405], [12.257, 1.552, 10.488], [4.177, 13.264, 1.015], [12.76, 10.269, 3.283], [1.591, 10.286, 0.51], [13.531, 7.021, 0.584], [1.818, 10.523, 9.482], [0.002, 12.742, 5.927], [3.283, 14.353, 5.105], [10.108, 7.507, 12.997], [2.631, 8.194, 11.735], [6.896, 8.864, 6.913], [13.357, 8.704, 7.655], [8.925, 3.471, 12.858], [6.558, 8.435, 12.004], [3.534, 2.543, 2.037], [9.802, 9.442, 9.671], [0.477, 13.382, 12.547], [0.4, 14.015, 2.15], [1.608, 6.24, 7.107], [6.329, 11.632, 9.636], [8.726, 10.831, 1.797], [10.12, 7.747, 3.368], [6.393, 4.517, 10.694], [6.765, 2.145, 5.151], [10.955, 13.713, 4.26], [8.061, 0.626, 1.611]]}}, "structure_relaxed_by_dft": {"cubic_cell_side_angstrom": 14.459, "positions_angstrom": {"As": [[0.166, 2.331, 7.042], [8.251, 6.196, 10.44], [10.453, 10.685, 5.932], [4.772, 5.656, 9.234], [1.493, 8.367, 4.076], [7.376, 11.283, 14.001], [3.487, 5.46, 13.808], [8.412, 3.573, 2.868], [13.978, 5.185, 10.113], [12.618, 12.652, 8.927], [10.894, 4.359, 1.197], [6.741, 12.803, 4.489], [4.503, 7.019, 0.985], [10.845, 2.368, 6.946], [7.934, 6.045, 3.281], [10.952, 3.585, 4.839], [10.351, 13.507, 8.536], [1.519, 2.758, 5.018], [8.164, 5.204, 6.527], [12.827, 2.266, 3.858], [8.74, 3.244, 7.943], [13.669, 6.205, 4.346], [8.966, 11.676, 7.62], [0.083, 4.059, 3.557]], "Ge": [[12.67, 11.109, 7.03], [10.894, 4.667, 13.164], [8.708, 13.022, 3.127], [6.946, 6.46, 8.307], [2.633, 12.88, 3.066], [2.736, 6.725, 2.716], [4.366, 8.846, 13.78], [2.104, 2.128, 8.526], [11.84, 7.577, 10.511], [10.666, 8.667, 7.384], [0.175, 9.239, 2.222], [10.01, 4.861, 9.354], [11.991, 9.09, 13.994], [9.904, 0.184, 6.371], [6.105, 0.094, 12.144], [13.394, 1.1, 12.745], [11.635, 11.198, 10.674], [14.057, 12.573, 0.352], [11.876, 4.039, 10.817], [1.847, 12.172, 7.536], [4.86, 3.558, 14.458], [12.205, 5.287, 6.088], [7.283, 3.957, 0.589], [12.521, 2.537, 1.392], [10.283, 6.246, 7.293], [1.897, 4.734, 1.291], [5.713, 0.481, 3.456], [4.533, 7.852, 10.398], [11.584, 11.463, 0.634], [5.184, 10.788, 0.664], [2.047, 0.964, 0.192], [12.04, 6.166, 2.465], [3.028, 4.45, 5.925], [6.784, 13.666, 14.316], [4.339, 9.699, 8.631], [2.976, 10.418, 3.903], [5.847, 14.089, 8.337], [7.672, 13.565, 6.584], [14.035, 4.639, 7.673]], "Te": [[4.011, 11.188, 6.331], [13.421, 9.532, 11.738], [7.693, 0.406, 10.177], [4.631, 12.378, 11.852], [5.395, 9.694, 3.011], [10.324, 12.344, 12.496], [4.428, 2.811, 7.431], [11.633, 0.411, 0.142], [2.261, 14.113, 9.283], [4.577, 5.836, 4.398], [7.78, 6.529, 0.703], [0.149, 3.174, 14.126], [1.526, 3.553, 10.69], [4.225, 1.924, 12.458], [12.047, 1.48, 10.517], [4.292, 13.291, 0.904], [12.549, 10.323, 3.174], [1.485, 10.589, 0.449], [13.702, 7.274, 0.63], [1.709, 10.501, 9.49], [0.069, 12.28, 5.607], [3.513, 14.371, 5.083], [10.292, 7.286, 12.839], [2.503, 8.38, 11.993], [6.781, 8.752, 7.199], [13.284, 8.642, 7.667], [8.729, 3.107, 12.978], [6.383, 8.432, 12.157], [3.484, 2.654, 2.093], [9.842, 9.387, 9.81], [0.609, 13.545, 12.529], [0.459, 14.307, 2.282], [1.599, 6.231, 7.158], [6.09, 11.531, 9.621], [8.888, 10.773, 1.637], [10.11, 7.558, 3.562], [6.356, 4.445, 11.001], [6.823, 2.588, 4.793], [11.014, 13.692, 4.192], [8.312, 0.527, 1.421]]}}, "structure_as_vasp_had_left_it": {"cubic_cell_side_angstrom": 14.468, "positions_angstrom": {"As": [[0.162, 2.331, 7.019], [8.261, 6.211, 10.455], [10.445, 10.725, 5.93], [4.772, 5.635, 9.237], [1.535, 8.37, 4.061], [7.361, 11.284, 14.022], [3.491, 5.439, 13.792], [8.445, 3.576, 2.875], [14.001, 5.2, 10.101], [12.612, 12.689, 8.94], [10.913, 4.36, 1.209], [6.73, 12.78, 4.535], [4.519, 6.988, 0.967], [10.841, 2.4, 6.956], [7.947, 6.046, 3.286], [10.935, 3.616, 4.845], [10.346, 13.542, 8.528], [1.514, 2.749, 4.989], [8.164, 5.213, 6.54], [12.786, 2.258, 3.869], [8.733, 3.256, 7.968], [13.7, 6.204, 4.323], [8.958, 11.704, 7.634], [0.057, 4.039, 3.529]], "Ge": [[12.674, 11.15, 7.021], [10.915, 4.692, 13.184], [8.7, 13.009, 3.165], [6.947, 6.467, 8.322], [2.517, 12.881, 3.108], [2.745, 6.707, 2.694], [4.358, 8.829, 13.789], [2.111, 2.13, 8.502], [11.856, 7.585, 10.509], [10.662, 8.693, 7.373], [0.192, 9.25, 2.224], [10.021, 4.877, 9.361], [12.02, 9.126, 13.988], [9.896, 0.221, 6.367], [6.095, 0.06, 12.202], [13.373, 1.108, 12.741], [11.641, 11.207, 10.675], [14.026, 12.654, 0.38], [11.894, 4.066, 10.826], [1.881, 12.178, 7.522], [4.883, 3.55, 14.45], [12.22, 5.314, 6.077], [7.309, 3.961, 0.589], [12.557, 2.535, 1.389], [10.292, 6.264, 7.295], [1.896, 4.711, 1.267], [5.71, 0.441, 3.466], [4.51, 7.829, 10.412], [11.613, 11.464, 0.688], [5.173, 10.759, 0.681], [2.049, 0.982, 0.149], [12.053, 6.186, 2.453], [3.027, 4.446, 5.899], [6.76, 13.654, 14.384], [4.328, 9.697, 8.666], [3.062, 10.387, 3.877], [5.917, 14.161, 8.456], [7.665, 13.608, 6.615], [14.054, 4.648, 7.658]], "Te": [[4.026, 11.118, 6.332], [13.445, 9.547, 11.718], [7.835, 0.254, 10.332], [4.599, 12.372, 11.866], [5.483, 9.627, 3.008], [10.337, 12.266, 12.553], [4.443, 2.811, 7.405], [11.592, 0.447, 0.124], [2.278, 14.121, 9.273], [4.594, 5.813, 4.368], [7.794, 6.543, 0.706], [0.166, 3.191, 14.061], [1.529, 3.546, 10.677], [4.251, 1.929, 12.434], [12.067, 1.506, 10.493], [4.29, 13.266, 1.01], [12.554, 10.273, 3.211], [1.444, 10.645, 0.44], [13.722, 7.294, 0.612], [1.695, 10.507, 9.478], [0.073, 12.358, 5.622], [3.488, 14.384, 5.068], [10.31, 7.322, 12.852], [2.481, 8.376, 12.017], [6.783, 8.768, 7.226], [13.286, 8.672, 7.646], [8.751, 3.125, 12.977], [6.376, 8.429, 12.161], [3.487, 2.627, 2.06], [9.846, 9.402, 9.809], [0.534, 13.53, 12.507], [0.419, 14.461, 2.25], [1.615, 6.239, 7.142], [6.086, 11.541, 9.651], [8.887, 10.783, 1.649], [10.121, 7.579, 3.557], [6.378, 4.436, 11.007], [6.838, 2.569, 4.79], [11.014, 13.715, 4.198], [8.287, 0.515, 1.455]]}}, "electronic_dielectric_constant": null, "notes_on_the_results": {"why_null": "Values of refractive_index that aren't known to be sound are left out. Values of youngs_modulus_gpa, bulk_modulus_gpa and shear_modulus_gpa that aren't known to be sound are left out."}, "run_times": ["melt and quench on a learned NEP in LAMMPS, and an anneal on PET-MAD-S 1.6, 6 runs (97 to 103 atoms): 730 to 1,059 s each on 4 vCPUs (AMD EPYC, Intel Xeon).", "r²SCAN+rVV10 relaxation in our DFT code, 6 runs (97 to 103 atoms): 61 to 128 s each on 8 vCPUs (AMD EPYC).", "r²SCAN optical spectrum and HSE06 levels in our DFT code, 6 runs (97 to 103 atoms): 97 to 257 s each on 16 vCPUs (AMD EPYC)."]}